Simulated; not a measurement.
{"formula": "C17H15BF2N2O2", "space_group": "P-1", "property": "Bader charges", "method": {"name": "r²SCAN+rVV10, with Bader's analysis of the density", "program": "our DFT code", "known_error": "In our tests on over 100 crystals, our DFT code's and VASP's mean charges of an element differed by 0.01 e in the median, and by about 0.3 e at most, in perchlorates, where our DFT code's match a calculation with all the electrons."}, "notes": ["Sites are numbered by element in the order of the structure's list, and are given only where an element's atoms differ by 0.05 e or more.", "A Bader charge is not an oxidation state: in a salt it's usually smaller, and in an alloy it also counts how the atoms share the space.", "Our own script averages the atoms' charges, and gives any maximum of the density on a bond between two like atoms of a non-metal or metalloid to those atoms."], "caution": "The crystal's structure or ground state is in some doubt; see the notes after the results.", "values": {"mean_charges_e": {"C": 0.15, "H": 0.07, "B": 2.44, "O": -1.26, "N": -0.95, "F": -0.86}, "charges_of_unlike_sites_e": {"C1": -0.04, "C2": -0.04, "C3": -0.02, "C4": -0.03, "C5": -0.03, "C6": 0.01, "C7": 1.28, "C8": 0.6, "C9": 0.01, "C10": -0.02, "C11": -0.03, "C12": 0.01, "C13": -0.01, "C14": -0.03, "C15": 0.54, "C16": -0.02, "C17": 0.44, "H1": 0.06, "H2": 0.07, "H3": 0.07, "H4": 0.08, "H5": 0.07, "H6": 0.12, "H7": 0.06, "H8": 0.05, "H9": 0.07, "H10": 0.1, "H11": 0.05, "H12": 0.07, "H13": 0.08, "H14": 0.06, "H15": 0.05, "O1": -1.35, "O2": -1.16, "N1": -0.78, "N2": -1.11}, "mean_basin_volumes_Å3": {"C": 10.2, "H": 6.3, "B": 1.2, "O": 15.4, "N": 13.3, "F": 16.1}}, "structure": {"cell": {"a": 7.35, "b": 10.014, "c": 10.939, "alpha": 113.15, "beta": 98.8, "gamma": 91.87}, "sites": [["C", "2i", 0.062, 0.3293, 0.3666], ["C", "2i", 0.0728, 0.2618, 0.4566], ["C", "2i", 0.0813, 0.2503, 0.233], ["C", "2i", 0.1041, 0.1156, 0.4137], ["C", "2i", 0.1129, 0.1049, 0.1901], ["C", "2i", 0.1256, 0.0367, 0.2804], ["C", "2i", 0.1601, 0.8841, 0.2343], ["C", "2i", 0.2437, 0.5698, 0.992], ["C", "2i", 0.2736, 0.4268, 0.9773], ["C", "2i", 0.3048, 0.3256, 0.8574], ["C", "2i", 0.3134, 0.1121, 0.9197], ["C", "2i", 0.3309, 0.1756, 0.8272], ["C", "2i", 0.3306, 0.9666, 0.8862], ["C", "2i", 0.3705, 0.0855, 0.7005], ["C", "2i", 0.3709, 0.8788, 0.7595], ["C", "2i", 0.3906, 0.9387, 0.6657], ["C", "2i", 0.426, 0.6429, 0.611], ["H", "2i", 0.0373, 0.443, 0.3984], ["H", "2i", 0.0549, 0.3218, 0.5601], ["H", "2i", 0.068, 0.3024, 0.1626], ["H", "2i", 0.1112, 0.062, 0.4827], ["H", "2i", 0.1252, 0.0413, 0.0864], ["H", "2i", 0.2434, 0.6015, 0.9076], ["H", "2i", 0.2716, 0.4, 0.0641], ["H", "2i", 0.2848, 0.1785, 0.0186], ["H", "2i", 0.3103, 0.3611, 0.7758], ["H", "2i", 0.314, 0.9162, 0.9557], ["H", "2i", 0.3122, 0.6327, 0.5298], ["H", "2i", 0.3875, 0.1333, 0.6291], ["H", "2i", 0.4189, 0.8722, 0.5666], ["H", "2i", 0.4408, 0.5382, 0.6177], ["H", "2i", 0.4455, 0.3178, 0.4083], ["B", "2i", 0.2122, 0.6673, 0.2483], ["O", "2i", 0.1733, 0.8201, 0.3202], ["O", "2i", 0.3887, 0.7386, 0.739], ["N", "2i", 0.1807, 0.8071, 0.1098], ["N", "2i", 0.2135, 0.6706, 0.1048], ["F", "2i", 0.0734, 0.5683, 0.2442], ["F", "2i", 0.3818, 0.6401, 0.3035]], "relaxed_in": "r²SCAN+rVV10", "starting_structure": "a measured one from the Crystallography Open Database"}, "ground_state": {"method": "r²SCAN+rVV10", "program": "our DFT code", "energy_above_hull_meV_per_atom": 236, "magnetic_order": "none"}, "notes_on_the_results": {"notes": ["The remaining notes are on the crystal's structure and ground state.", "Its volume ends 8% smaller than in the measured structure from which it began. The calculation leaves out thermal and zero-point expansion.", "In our tests on crystals of molecules, so narrow a gap in r²SCAN+rVV10 was typically 25 to 40% narrower than HSE06's, which may itself be too narrow."]}, "run_times": {"this_property": ["Our DFT code, r²SCAN+rVV10 single point with Bader charges (78 atoms, 60 k-points): 58 s on 16 vCPUs (AMD EPYC)."]}}